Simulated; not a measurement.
{"formula": "CrIr3", "space_group": "Pm-3m", "property": "pair of antisites", "of": {"defect": "Cr and Ir on each other's sites", "charge": 0}, "method": {"name": "r²SCAN supercell, relaxed in a fixed cell", "program": "dft", "known_error": "It wasn't checked against measurement; in seven tests a larger cell changed it by up to 0.34 eV, and may change it by more where the two atoms aren't neighbours or leave their sites."}, "notes": ["Two nearby atoms of unlike elements, from among Cr and Ir, were exchanged in a ferromagnetic supercell of 48 atoms that repeats every 9.3 Å, and all atoms were relaxed in the fixed cell.", "The values leave out spin–orbit coupling.", "The remaining notes are on the crystal's structure and ground state.", "r²SCAN can give a metal moments that are too large, or that the real one lacks, and can choose the wrong order."], "structure": {"cell": {"a": 3.806}, "sites": [["Cr", "1a", 0, 0, 0], ["Ir", "3c", 0, 0.5, 0.5]], "relaxed_in": "r²SCAN", "starting_structure": "a calculated one from the Materials Project"}, "values": {"energy_to_exchange_two_nearby_atoms_eV": 0.97}, "ground_state": {"method": "r²SCAN", "program": "dft", "energy_above_hull_meV_per_atom": 0, "magnetic_order": "ferromagnetic"}, "notes_on_the_results": {"notes": ["The pair is Cr–Ir (2.69 Å), whose exchange takes 0.97 eV.", "The mean distance to the atoms that were nearest to each site goes from 2.69 to 2.69 Å with Ir on Cr's site and from 2.69 to 2.68 Å with Cr on Ir's site.", "The exchanged atoms' moments: Ir +0.3 μB, against −0.3 on its own site; Cr −2.5 μB, against +2.3 on its own site. Each is counted in a sphere whose size follows the atom's shortest bond, so part of a change can come from that. It changes the crystal's net moment by −1.15 μB.", "A learned potential (PET-OMat) gave DFT its first guess, and found no other low minimum by pushing the atoms around this pair, leaving aside any in which it goes back."]}, "run_times": {"this_property": ["The learned potential PET-OMat, relaxations of a supercell with an antisite pair (48 atoms, 1 defect position): 18 s on 16 vCPUs (Intel Xeon).", "r²SCAN relaxation in a fixed cell, 3 runs (48 atoms, 3×3×3 k-mesh, spin-polarised, 4 steps): 14 to 20 min each on 16 vCPUs (AMD EPYC), summing to 49 min.", "r²SCAN single point, 4 runs (spin-polarised): from 74 s (4 atoms, 2,880 k-points) to 8.3 min (48 atoms, 3×3×3 k-mesh) on 16 vCPUs, summing to 19 min.", "r²SCAN single point (4 atoms, 324 k-points, spin-polarised): 9 s on 4 vCPUs (AMD EPYC).", "r²SCAN single point (48 atoms, 240 k-points, spin-polarised): 71 min on 32 vCPUs (AMD EPYC).", "Together these used 56 vCPU-hours.", "Its runs, timed or not, include those on the perfect crystal."]}}